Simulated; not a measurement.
{"material": "amorphous Ti₃₉Al₃₂Zr₂₉ oxide", "family": "amorphous high-κ oxides", "design": {"base": "Ti", "second": "Zr", "second_percent": 29, "third": "Al", "third_percent": 32, "fourth": null, "fourth_percent": 0, "nitrogen": 0}, "nominal_atomic_percent": {"Al": 11.27, "O": 64.79, "Ti": 13.73, "Zr": 10.21}, "method": "One cell of this glass, which learned potentials quenched from the melt and DFT then relaxed. One cell's values scatter about the glass's. Springs kept the hot anions from pairing. So fast a quench leaves more disorder than a real glass has, and the composition may really crystallise or unmix. VASP then calculated the cells in r²SCAN+rVV10 at one k-point, without spin. A cell counts as relaxed if no force is over 0.15 eV/Å. A learned potential proposes how the ions follow a strain or a field, and directions in which it slides are pinned. That can leave one cell's modulus a fifth too high. The moduli are Voigt's averages, an upper bound. Neighbours are counted within 1.32 times the cation's usual distance to its three nearest anions, and their means are over the cations. The mean bond length averages each kind of bond's median. The formation energy is from the elements' crystals and molecules, whose runs had their own cutoff and k-meshes, with no correction. The electrons' responses are plain r²SCAN's. The spectrum is of independent electrons on a finer mesh, with the empty bands raised by HSE06's shift. Tauc's line is fitted where α is 30,000 to 200,000 per cm, and no gap is given where it ends well below the cells' lowest transitions. The index is at 633 nm, from ε∞ in a finite field, with that spectrum's dispersion.", "check_against_measurements": {"summary": "Against measurements on dense films and bulk glasses of oxides and oxynitrides, this method's mean error, and its root-mean-square error in a change, were: density 1% low and 5% (45 cases); Young's modulus 18% low and 21% (29 cases); index 1% high and 3% (34 cases); dielectric constant κ 3% low and 37% (76 cases); Tauc gap 13% low and 23% (31 cases, and 1 with no value). Over amorphous materials of all sorts, they were 1% high and 2% for 50 bond lengths, and 1% high and 13% for 53 coordination numbers. No formation energy or thermal conductivity was compared.", "properties": {"density": {"bar": "met", "least_change_taken_as_resolved": "12%"}, "Young's modulus": {"bar": "missed, with an error in a change of 21% (23% among films), against a bar of 11% and 64% for predicting no change", "least_change_taken_as_resolved": "26%"}, "refractive index": {"bar": "missed, with an error in a change of 4.1% among films, against a bar of 3.5% and 19% for predicting no change", "least_change_taken_as_resolved": "7%"}, "dielectric constant κ": {"bar": "missed, with an error in a change of 37% (45% among films), against a bar of 15% and 90% for predicting no change", "least_change_taken_as_resolved": "57%"}, "Tauc gap": {"bar": "missed, with an error in a change of 23%, against a bar of 9% and 39% for predicting no change", "least_change_taken_as_resolved": "26%"}, "mean bond length": {"bar": "missed, with an error in a change of 2.7% among films, against a bar of 2% and 22% for predicting no change", "least_change_taken_as_resolved": "4%"}, "mean coordination number": {"bar": "missed, with an error in a change of 13% (15% among films), against a bar of 10% and 69% for predicting no change", "least_change_taken_as_resolved": "17%"}}}, "atoms_in_the_cell": {"Al": 10, "O": 63, "Ti": 14, "Zr": 10}, "density_g_per_cm3": 4.272, "youngs_modulus_gpa": 137.126, "mean_coordination": 5.559, "mean_bond_length_angstrom": 1.97, "formation_energy_ev_per_atom": -3.379, "static_dielectric_constant": 20.693, "refractive_index": 2.141, "tauc_gap_ev": 4.248, "bulk_modulus_gpa": 120.653, "shear_modulus_gpa": 52.315, "electronic_dielectric_constant": 4.394, "hse06_gap_between_levels_at_gamma_ev": 4.335, "failures": [], "structure_from_the_learned_potential": {"cubic_cell_side_angstrom": 10.37, "positions_angstrom": {"Al": [[9.31, 2.469, 0.754], [2.023, 9.79, 9.9], [3.901, 7.94, 8.031], [6.645, 2.62, 2.212], [5.82, 6.227, 5.991], [4.223, 5.06, 8.253], [3.358, 10.203, 5.565], [7.052, 3.594, 4.947], [4.635, 9.111, 0.3], [9.288, 3.458, 8.065]], "O": [[3.622, 5.839, 9.7], [9.177, 6.185, 1.145], [7.55, 3.146, 7.905], [8.604, 0.311, 8.443], [9.116, 3.618, 9.821], [5.677, 1.224, 8.589], [4.079, 6.011, 2.273], [0.588, 2.948, 3.776], [2.833, 2.257, 8.846], [5.2, 8.83, 8.905], [5.307, 3.845, 9.064], [3.04, 3.42, 0.785], [2.226, 6.689, 7.52], [9.047, 1.066, 5.458], [1.88, 6.041, 4.819], [4.679, 6.565, 4.647], [3.53, 0.213, 10.345], [7.615, 5.851, 8.846], [7.451, 6.942, 5.963], [6.603, 4.029, 3.307], [3.372, 3.57, 3.825], [6.633, 9.813, 6.696], [6.853, 2.615, 0.406], [6.559, 9.27, 2.896], [5.722, 7.732, 0.923], [6.426, 2.0, 5.354], [6.129, 4.509, 6.073], [2.781, 8.275, 9.431], [8.889, 0.764, 0.567], [8.488, 8.761, 0.965], [5.019, 2.037, 1.947], [4.893, 6.517, 7.471], [6.102, 10.32, 0.423], [2.204, 9.153, 4.499], [1.654, 6.755, 0.843], [3.809, 3.845, 7.054], [10.339, 8.812, 6.758], [6.946, 5.161, 0.856], [9.593, 5.505, 3.469], [0.355, 2.394, 8.087], [10.277, 7.368, 9.061], [0.827, 9.454, 0.779], [0.681, 10.264, 8.894], [8.677, 3.207, 2.213], [7.966, 8.411, 8.912], [1.73, 4.977, 2.482], [1.674, 0.767, 6.212], [3.991, 1.403, 6.281], [0.117, 7.903, 3.157], [3.641, 8.853, 1.922], [4.827, 9.649, 4.591], [8.344, 9.053, 4.597], [3.211, 8.895, 6.753], [7.508, 1.217, 3.032], [9.659, 4.961, 7.252], [2.413, 1.111, 2.782], [10.168, 0.473, 3.085], [9.973, 6.737, 5.655], [0.716, 2.43, 0.93], [7.304, 6.692, 3.212], [1.316, 4.796, 9.511], [8.774, 3.572, 5.025], [1.487, 3.616, 6.116]], "Ti": [[6.663, 9.979, 8.408], [7.131, 4.031, 9.582], [9.475, 9.686, 9.829], [1.541, 6.691, 9.243], [7.994, 5.119, 2.424], [2.416, 2.373, 6.945], [0.322, 6.408, 2.152], [8.676, 7.398, 4.344], [7.471, 10.18, 1.587], [3.296, 5.325, 3.888], [2.087, 2.821, 2.626], [9.408, 1.893, 3.844], [2.972, 5.345, 0.969], [1.421, 3.046, 9.712]], "Zr": [[10.187, 0.415, 6.998], [5.019, 7.948, 2.993], [7.481, 7.103, 0.16], [6.731, 0.012, 4.732], [1.406, 9.727, 2.68], [8.884, 6.903, 7.52], [4.683, 1.937, 0.042], [0.093, 4.682, 5.263], [1.54, 7.814, 5.896], [5.492, 2.616, 7.096]]}}, "structure_relaxed_by_dft": {"cubic_cell_side_angstrom": 10.36, "positions_angstrom": {"Al": [[9.29, 2.471, 0.751], [2.029, 9.771, 9.886], [3.901, 7.932, 8.029], [6.616, 2.614, 2.211], [5.82, 6.223, 6.0], [4.218, 5.05, 8.25], [3.35, 10.197, 5.569], [7.04, 3.592, 4.937], [4.641, 9.105, 0.31], [9.281, 3.468, 8.057]], "O": [[3.593, 5.82, 9.686], [9.17, 6.173, 1.135], [7.548, 3.14, 7.896], [8.599, 0.306, 8.441], [9.092, 3.622, 9.812], [5.678, 1.217, 8.582], [4.07, 6.01, 2.29], [0.589, 2.945, 3.768], [2.837, 2.248, 8.835], [5.197, 8.814, 8.907], [5.302, 3.841, 9.057], [3.038, 3.42, 0.777], [2.205, 6.677, 7.508], [9.051, 1.072, 5.448], [1.881, 6.04, 4.8], [4.691, 6.559, 4.658], [3.53, 0.208, 10.335], [7.606, 5.839, 8.836], [7.443, 6.945, 5.96], [6.587, 4.029, 3.299], [3.368, 3.567, 3.827], [6.634, 9.799, 6.689], [6.838, 2.615, 0.413], [6.551, 9.271, 2.891], [5.718, 7.729, 0.936], [6.422, 2.001, 5.347], [6.124, 4.508, 6.066], [2.771, 8.255, 9.415], [8.894, 0.764, 0.572], [8.492, 8.749, 0.968], [4.991, 2.025, 1.957], [4.885, 6.508, 7.473], [6.112, 10.312, 0.415], [2.196, 9.155, 4.504], [1.657, 6.746, 0.836], [3.808, 3.842, 7.045], [10.322, 8.806, 6.761], [6.943, 5.158, 0.856], [9.572, 5.514, 3.46], [0.341, 2.392, 8.08], [10.26, 7.377, 9.069], [0.821, 9.434, 0.766], [0.692, 10.267, 8.886], [8.671, 3.215, 2.211], [7.948, 8.4, 8.901], [1.716, 4.955, 2.462], [1.682, 0.767, 6.214], [3.997, 1.4, 6.272], [0.144, 7.891, 3.139], [3.628, 8.842, 1.923], [4.819, 9.631, 4.593], [8.344, 9.055, 4.58], [3.214, 8.877, 6.745], [7.502, 1.223, 3.02], [9.649, 4.965, 7.238], [2.408, 1.105, 2.781], [10.161, 0.464, 3.064], [9.965, 6.741, 5.636], [0.706, 2.446, 0.932], [7.284, 6.695, 3.202], [1.284, 4.781, 9.48], [8.76, 3.572, 5.011], [1.478, 3.61, 6.105]], "Ti": [[6.662, 9.965, 8.406], [7.126, 4.039, 9.568], [9.481, 9.667, 9.827], [1.534, 6.669, 9.229], [7.987, 5.107, 2.426], [2.425, 2.373, 6.933], [0.33, 6.397, 2.138], [8.649, 7.39, 4.346], [7.474, 10.17, 1.589], [3.313, 5.322, 3.91], [2.089, 2.817, 2.616], [9.404, 1.883, 3.827], [2.972, 5.34, 0.986], [1.423, 3.033, 9.7]], "Zr": [[10.17, 0.421, 6.999], [5.012, 7.947, 3.01], [7.473, 7.094, 0.165], [6.718, 0.014, 4.728], [1.418, 9.698, 2.672], [8.89, 6.907, 7.515], [4.685, 1.939, 0.042], [0.089, 4.677, 5.249], [1.534, 7.808, 5.89], [5.495, 2.61, 7.091]]}}, "run_times": ["melt and quench on the learned potential PET-MAD-S 1.6 (with VASP's single points, to correct its pressure), 6 runs (97 to 102 atoms): 5,537 to 5,859 s each on 4 vCPUs (Intel Xeon).", "r²SCAN+rVV10 relaxation in VASP, 6 runs (97 to 102 atoms): 265 to 3,418 s each on 16 vCPUs (AMD EPYC, Intel Xeon).", "r²SCAN response to a field in VASP, 4 runs (97 to 102 atoms): 903 to 1,820 s each on 16 vCPUs (AMD EPYC).", "r²SCAN+rVV10 force constants in VASP, 4 runs (97 to 102 atoms): 483 to 745 s each on 16 vCPUs (AMD EPYC).", "r²SCAN+rVV10 elastic constants in VASP, 6 runs (97 to 102 atoms): 744 to 1,177 s each on 16 vCPUs (AMD EPYC, Intel Xeon).", "HSE06 levels in VASP, 4 runs (97 to 102 atoms): 93 to 261 s each on 16 vCPUs (AMD EPYC).", "r²SCAN optical spectrum in VASP, 4 runs (97 to 102 atoms): 427 to 773 s each on 16 vCPUs (AMD EPYC, Intel Xeon)."]}